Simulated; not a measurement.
{"formula": "SnS2", "space_group": "R-3m", "property": "electric field gradients and quadrupole couplings", "method": {"name": "r²SCAN+rVV10", "program": "dft", "known_error": "In our tests on 74 crystals, 83 quadrupole couplings of various elements lay typically 10% from the measured ones, and within 25% four times in five, though small ones can be far off."}, "notes": ["The gradients are for atoms at rest. Vzz is the tensor's principal value of largest size. A coupling is the size of eQVzz/h, for the isotope's tabulated quadrupole moment Q (Stone, IAEA, INDC(NDS)-0833, 2021). A site's number counts its element's sites in the structure's order.", "Spin–orbit coupling is left out, which can move the gradients at and beside Sn. In our tests it moved some heavy elements' by next to nothing, and Bi's in Bi₂Se₃ by over half.", "The remaining notes are on the crystal's structure and ground state.", "The gap in r²SCAN+rVV10 is typically 20 to 30% too narrow, by our tests."], "structure": {"cell": {"a": 3.661, "c": 53.7}, "sites": [["Sn", "3a", 0, 0, 0], ["Sn", "6c", 0, 0, 0.4445], ["S", "6c", 0, 0, 0.1385], ["S", "6c", 0, 0, 0.2494], ["S", "6c", 0, 0, 0.3606]], "relaxed_in": "r²SCAN+rVV10", "starting_structure": "a calculated one from the Materials Cloud three-dimensional crystals database, as copied in the data set Massive Atomic Diversity"}, "values": {"sites": {"Sn1": {"Vzz_1e21_V_per_m2": 0.99, "asymmetry": 0.0}, "Sn2": {"Vzz_1e21_V_per_m2": 1.02, "asymmetry": 0.0}, "S1": {"Vzz_1e21_V_per_m2": -4.95, "asymmetry": 0.0, "Vzz_axis": "along c", "isotope": "33S", "quadrupole_coupling_size_MHz": 8.31, "highest_NQR_line_MHz": 4.15}, "S2": {"Vzz_1e21_V_per_m2": -5.06, "asymmetry": 0.0, "Vzz_axis": "along c", "isotope": "33S", "quadrupole_coupling_size_MHz": 8.49, "highest_NQR_line_MHz": 4.24}, "S3": {"Vzz_1e21_V_per_m2": -4.83, "asymmetry": 0.0, "Vzz_axis": "along c", "isotope": "33S", "quadrupole_coupling_size_MHz": 8.1, "highest_NQR_line_MHz": 4.05}}}, "ground_state": {"method": "r²SCAN+rVV10", "program": "dft", "energy_above_hull_meV_per_atom": 0, "magnetic_order": "none"}, "notes_on_the_results": {"notes": ["By Löwdin's projections, S1's p orbital along the axis of Vzz holds 1.63 electrons, and the two across it 1.46 each on average; S2's p orbital along the axis of Vzz holds 1.63 electrons, and the two across it 1.46 each on average; S3's p orbital along the axis of Vzz holds 1.63 electrons, and the two across it 1.46 each on average. These counts move charge from anions to cations, so they compare only between sites with like neighbours, and to about 0.03 electron. So small an imbalance says little about the gradient."]}, "run_times": {"this_property": ["r²SCAN+rVV10 single point with electric field gradients (9 atoms, 200 k-points): 7 s on 4 vCPUs (AMD EPYC).", "r²SCAN+rVV10 single point (9 atoms, 200 k-points): 8 s on 4 vCPUs (AMD EPYC).", "Together these used 60 vCPU-seconds."]}}